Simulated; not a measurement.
{"title": "Hydrogen abstraction by a radical, on α-cristobalite SiO₂(101) with 4.9 single silanols per nm²: first Zr(NEtMe)₄ binds at O–H and loses NEtMe as HNEtMe; and in this step the radical OH takes a hydrogen from the grafted group's NEtMe", "sort": "hydrogen abstraction by a radical", "process": "Steps of this sort occur in a plasma's half-cycle of atomic layer deposition. These molecules and this surface are one of many combinations that were calculated for comparison, and need not be a working process.", "equation": "O–Zr(NEtMe)₃* + OH → O–Zr(NEtMe)₂(NMeCHMe)* + H₂O", "notation": "A star marks what is bound to the surface. The atoms before a grafted atom count the surface's hydrogens that its ligands have taken, and it may be bonded to more. NEtMe is ethylmethylamido.", "surface": "α-cristobalite SiO₂(101) with 4.9 single silanols per nm², carrying the product of O–H* + Zr(NEtMe)₄ → O–Zr(NEtMe)₃* + HNEtMe. Its Zr atom is bonded to one O and one OH of the face's own", "molecules": ["Zr(NEtMe)₄, tetrakis(ethylmethylamido)zirconium (TEMAZ)", "OH, hydroxyl radical"], "series": [{"series": "on α-cristobalite SiO₂(101) with 4.9 single silanols per nm²: first M(NEtMe)₄ binds at O–H and loses NEtMe as HNEtMe; and in this step the radical OH takes a hydrogen from the grafted group's NEtMe", "what_changes": "the central atom M", "here": "Zr"}, {"series": "on α-cristobalite SiO₂(101) with 4.9 single silanols per nm²: first ZrL₄ binds at O–H and loses L as HL; and in this step the radical OH takes a hydrogen from the grafted group's L", "what_changes": "the ligand L", "here": "NEtMe"}, {"series": "on α-cristobalite SiO₂(101) with 4.9 single silanols per nm²: first Zr(NEtMe)₄ binds at O–H and loses NEtMe as HNEtMe; and in this step the radical R takes a hydrogen from the grafted group's NEtMe", "what_changes": "the radical R", "here": "OH"}], "method": {"slab": "The slab was cut from the bulk crystal, with two sheets of tetrahedra. Its lowest layers are held at the bulk's places, and their cut bonds are capped with H. Its top was annealed with the learned potential PET-MAD-S 1.6, and r²SCAN+rVV10 then chose among several forms. The cell has r²SCAN+rVV10's own lattice constants. For this record DFT relaxed all but the 40 held atoms of the slab's 148 (ZrSi₃₂C₉H₃₉N₃O₆₄), in a periodic cell of 12.86 by 12.86 Å at 99° (1.63 nm²) that is 27.5 Å high. Any DFT that went into making the slab beforehand, as for its lattice constants, was done in our DFT code, another plane-wave PAW code.", "dft": "Plane-wave PAW DFT in VASP 6.6.1, with a cutoff of 500 eV, the Γ point alone, Gaussian smearing of 0.01 eV and a dipole correction. Each gas is one molecule in a box, at the same cutoff. The PAW datasets are VASP's C_GW_new, H_GW, N_GW_new, O_GW_new, Si and Zr_sv_GW, whose projectors are applied in real space on slabs. Structures were converged on r²SCAN+rVV10's own forces, to 0.03 eV/Å unless a doubt says otherwise, by our optimiser, in which a learned potential only chooses the next point. Each energy is then a single point from a fresh start, with its total moment held at a whole number. Where a closed shell on a slab had orbitals that polarise easily, or a narrow gap, a start with opposed moments was tried too, and a triplet if that won, if the gap was narrow or, in r²SCAN+rVV10, if one atom had filled and empty levels close together. A molecule with a small gap was tried at other total moments. Other methods began from r²SCAN+rVV10's moments, and on a slab kept an open shell's total. The lowest state is given, and that search can miss a lower one. The values in HSE06-D3(BJ), rev-vdW-DF2 and RPBE are such single points on r²SCAN+rVV10's structures, and not those methods' own minima or saddles. RPBE has no dispersion term, so can put a state that dispersion binds, as it does a large adsorbed molecule, far too high. The values on a finer k-mesh are single points on the same structures. Short launches in RPBE start each run, seed its spins, and print the charges of r²SCAN+rVV10's orbitals, which they then hold still. Their energies and forces, of which VASP can warn, aren't used.", "search": "The radical was set down by rule at the 2 most open sites, and the path was sought in DFT from there. A wider search, with a learned potential, gave no path that DFT followed without other bonds changing. Another path, or another reaction altogether, may exist.", "zero_point_terms": "They are harmonic, from the vibrations of 10 atoms at and around the reacting bonds, with all the others held. Each is for r²SCAN+rVV10's own states, and needn't suit a method whose value is between others. DFT's are from central differences of 0.03 Å, which soften the turning of an X–H, so that a free H₂'s or HF's reads up to about 200i cm⁻¹. "}, "known_errors": ["This sort of step hasn't been checked against measurements. Where 17 of our saddles' energies from the gas were set against experiments, mostly for small molecules on silicon and metals, r²SCAN+rVV10 was off by 0.38 eV on average (70% of their mean size), and too low in 16. On the same structures the error was 0.30 eV (55%) in rev-vdW-DF2, 0.28 eV (51%) in RPBE. These checks, and any counts of repeated searches, are from calculations in our DFT code, another code. On our DFT code's structures for 81 cases, VASP's barriers and energies differed from that code's by a mean 0.016 eV in r²SCAN+rVV10 (1.4% of their mean size), by 0.009 eV or less in HSE06-D3(BJ) and RPBE (under 1%), and by 0.031 eV in rev-vdW-DF2 (3%). In the 38 quickest of 64 cases that were repeated whole, r²SCAN+rVV10's values differed by a median 0.013 eV (1%). But three of those searches ended with another path or site, and had values up to fourfold, or 1.5 eV, apart.", "In our DFT code, a finer k-mesh moved barriers and reaction energies by under 0.01 eV on average (under 1%), and by 0.17 eV at most.", "Energies are electronic ones, extrapolated to no smearing, with no zero-point, thermal or entropy terms and no spin–orbit coupling. They hold for this slab and coverage, and the slab's size wasn't varied for this case."], "reacting_bonds": {"where_the_product's_search_began": "from a CH₂ bonded to one C and one N", "bonds_to_form": ["O149–H133"], "bonds_to_break": ["C126–H133"]}, "outcome": "No path for this step was found, so the barrier is unknown. One search ended thus: “It reacted in another way first.” The product is the lowest that a separate search with the potential found, relaxed by DFT.", "values": [{"quantity": "barrier", "definition": "No path was found.", "eV": null}, {"quantity": "reaction energy", "definition": "The energy of the products apart less that of the reactants apart. It's negative where the step releases energy.", "eV": {"r²SCAN+rVV10": -1.37, "HSE06-D3(BJ)": -1.3, "rev-vdW-DF2": -1.55, "RPBE": -1.55, "r²SCAN+rVV10 on a finer k-mesh": -1.37}, "agreement": "The slab's 3 methods with dispersion agree on the sign, and span 0.25 eV, or 18% of r²SCAN+rVV10's value. RPBE, without dispersion, has the same sign as r²SCAN+rVV10.", "zero_point_term_to_add_eV": {"r²SCAN+rVV10": -0.03}}], "notes": ["HSE06-D3(BJ)'s exact exchange is on VASP's coarser grid (PRECFOCK = Fast). "], "states": {"about": "All of these are r²SCAN+rVV10's, unless a key names another method. An atom's number is its place in the cell, and a bonded neighbour is any atom within about 1.3 times the sum of the covalent radii, which at a saddle can be a mere contact. Stiff vibrations are the harmonic ones above 1300 cm⁻¹, of the atoms around the reacting bonds alone. An atom's moment is that within its Voronoi cell. A slab's gap and edges are those of the whole thin slab at its k-points, surface states and underside included, so they aren't the material's own. Where a molecule has no bound empty level, its LUMO is a state of its box. The dipole is the whole cell's, and is positive where its positive end is on top. Bader's charges are from VASP's smooth valence density, in basins that critic2 found, and in tests lay up to 0.23 e from those of our DFT code (about 6% of Si's, and 10% of H's). ", "in_order": [{"state": "the surface before the step", "is": "a minimum", "lengths_Å": {"C126–H133": 1.1}, "bonded_neighbours_Å": {"C126": "H132 1.10, H133 1.10, N127 1.46, C125 1.52", "H133": "C126 1.10"}, "bader_charges_e": {"C126": 0.39, "H133": -0.02}, "gap_eV": {"r²SCAN+rVV10": 3.58, "HSE06-D3(BJ)": 4.36}, "band_edges_from_the_vacuum_eV": {"r²SCAN+rVV10": {"highest_filled": -4.76, "lowest_empty": -1.18}, "HSE06-D3(BJ)": {"highest_filled": -5.38, "lowest_empty": -1.03}}, "dipole_e_Å": 0.32}, {"state": "the arriving gas", "is": "a molecule of HO", "stiff_vibrations_per_cm": [3693], "bonded_neighbours_Å": {"O149": "H150 0.97"}, "bader_charges_e": {"O149": -0.61}, "moments_muB": {"molecule": 1.0, "O149": 0.95}, "homo_lumo_gap_eV": {"r²SCAN+rVV10": 2.33, "HSE06-D3(BJ)": 4.09}}, {"state": "the surface after the step", "is": "a minimum", "stiff_vibrations_per_cm": [1380, 1430, 1455, 1472, 2942, 3008, 3094, 3175], "bonded_neighbours_Å": {"C126": "H132 1.08, N127 1.36, C125 1.49"}, "bader_charges_e": {"C126": 0.44}, "moments_muB": {"cell": 1.0, "C126": 0.48, "Zr112": 0.23}, "gap_eV": {"r²SCAN+rVV10": 1.42, "HSE06-D3(BJ)": 1.98}, "band_edges_from_the_vacuum_eV": {"r²SCAN+rVV10": {"highest_filled": -2.64, "lowest_empty": -1.22}, "HSE06-D3(BJ)": {"highest_filled": -2.98, "lowest_empty": -1.0}}, "dipole_e_Å": 0.43}, {"state": "the leaving gas", "is": "a molecule of H₂O", "lengths_Å": {"O149–H133": 0.96}, "stiff_vibrations_per_cm": [1637, 3782, 3886], "bonded_neighbours_Å": {"H133": "O149 0.96", "O149": "H150 0.96, H133 0.96"}, "bader_charges_e": {"H133": 0.62, "O149": -1.24}, "homo_lumo_gap_eV": {"r²SCAN+rVV10": 7.2, "HSE06-D3(BJ)": 7.96}}]}, "structures": {"about": "Positions in Å of the reacting groups and the atoms that hold them, with the vacuum along +z. The slab is periodic in its plane, so two bonded atoms may be printed a cell apart. The minima and saddles are r²SCAN+rVV10's.", "the surface before the step": "C125 -1.53 11.11 15.73; C126 -0.51 12.21 16.03; N127 0.72 11.73 16.64; H132 -0.26 12.72 15.10; H133 -0.98 12.97 16.69", "the surface after the step": "C125 -1.96 11.94 16.40; C126 -0.60 12.05 15.80; N127 0.55 11.73 16.44; H132 -0.51 12.28 14.74"}, "run_times": ["search for the lowest product with the learned potential PET-MAD and D3(BJ), 2 runs (150 to 161 atoms): 896 to 1,404 s each on 16 vCPUs (AMD EPYC).", "first guesses at the step's saddles with the learned potential PET-MAD and D3(BJ) (161 atoms): 846 s on 16 vCPUs (AMD EPYC).", "relaxations with a learned potential, and not DFT (148 atoms): 65 s on one shared H100.", "checks of the proposed structures with the learned potential PET-MAD and D3(BJ) (161 atoms): 88 s on 8 vCPUs (AMD EPYC).", "r²SCAN+rVV10 relaxation in VASP, with the learned potential PET-MAD choosing the steps (112 atoms): 765 s on 16 vCPUs (AMD EPYC).", "r²SCAN+rVV10 single point in VASP, after a rough start in RPBE, 13 runs (112 to 148 atoms): 283 to 3,369 s each on 32 vCPUs (AMD EPYC, Intel Xeon).", "r²SCAN+rVV10 relaxation of a molecule in VASP, with the learned potential PET-MAD choosing the steps, 3 runs (2 to 49 atoms): 137 to 4,454 s each on 8 vCPUs (AMD EPYC, Intel Xeon).", "r²SCAN+rVV10 single point of a molecule in VASP, after a rough start in RPBE, 5 runs (2 to 49 atoms): 40 to 6,164 s each on 8 vCPUs (AMD EPYC, Intel Xeon).", "r²SCAN+rVV10 relaxation in VASP, with the learned potential PET-MAD choosing the steps, 10 runs (147 to 148 atoms): 612 to 2,938 s each on 32 vCPUs (AMD EPYC, Intel Xeon).", "r²SCAN+rVV10 search for saddles and their ends in VASP, with the learned potential PET-MAD choosing the steps, 2 runs (150 atoms): 31,507 to 39,858 s each on 32 vCPUs (AMD EPYC).", "rev-vdW-DF2 single point of a molecule in VASP, after a rough start in RPBE, 2 runs (2 to 3 atoms): 28 to 171 s each on 8 vCPUs (AMD EPYC, Intel Xeon).", "RPBE single point of a molecule in VASP, after a rough start in RPBE, 2 runs (2 to 3 atoms): 19 to 95 s each on 8 vCPUs (AMD EPYC, Intel Xeon).", "HSE06-D3(BJ) single point of a molecule in VASP, after a rough start in RPBE, 2 runs (2 to 3 atoms): 29 to 84 s each on 8 vCPUs (AMD EPYC).", "rev-vdW-DF2 single point in VASP, after a rough start in RPBE, 2 runs (147 to 148 atoms): 566 to 936 s each on 16 vCPUs (AMD EPYC, Intel Xeon).", "RPBE single point in VASP, after a rough start in RPBE, 2 runs (147 to 148 atoms): 531 to 711 s each on 16 vCPUs (AMD EPYC, Intel Xeon).", "HSE06-D3(BJ) single point in VASP, after a rough start in RPBE, 2 runs (147 to 148 atoms): 1,049 to 2,302 s each on 32 vCPUs (AMD EPYC).", "r²SCAN+rVV10 force constants by finite differences in VASP, 2 runs (147 to 148 atoms): 4,697 to 8,867 s each on 32 vCPUs (Intel Xeon).", "r²SCAN+rVV10 force constants by finite differences in VASP, 2 runs (2 to 3 atoms): 443 to 963 s each on 8 vCPUs (Intel Xeon).", "search for the step's paths with the learned potential PET-MAD and D3(BJ) (150 atoms): 6,035 s on 16 vCPUs (AMD EPYC)."]}